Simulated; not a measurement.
{"material": "ScIr₂ on GaP(001)", "family": "metallic compounds on III–V and II–VI semiconductors", "design": {"semiconductor": "GaP", "face": "(001)", "contact": "ScIr2"}, "name": "ScIr₂ on GaP(001)", "semiconductor": "GaP", "semiconductor_face": "(001)", "contact": "ScIr2", "contact_structure": "relaxed from COD 2310175", "contact_space_group": "Fd-3m", "spin": "none, so any magnetic order is left out", "terminating_element": null, "segregated_element": null, "method": "Periodic cells of alternating semiconductor and contact, each with two interfaces and its own orientation of the contact, which takes the strain. The learned potential PET-MAD chose each cell's endings and arrangement. Our DFT code then relaxed all but the semiconductor's middle in r²SCAN (PAW, 480 eV). A barrier joins r²SCAN's Fermi level to the bulk's HSE06 band edges through the electrostatic potential in that middle, with spin–orbit coupling in the valence edge. It and the interface energy are means of the cell's two interfaces. The interface energy is against the bulk semiconductor and the strained contact, whose strain energy is the learned potential's, at the chemical potentials given, which are in the middle of any range that is left free, and against the pure element for any added atoms. That with no reservoir has each cell at the potentials that favour it least, of those that the two crystals allow. A relaxation has settled once its forces are under 0.12 eV/Å and the next step promises under 0.03 eV, or once they are under 0.35 eV/Å and two steps have gained under 0.03 eV.", "check_against_measurements": {"summary": "This method failed its comparison with measurements on such contacts. Against 47 published barriers of cleanly laid contacts on III–V crystals, nearly all pure metals and two on an antimony-covered face, it was 0.30 eV off (root mean square), and 0.19 eV too low on average. The difference between two contacts on one crystal was 0.22 eV off, which is worse than the 0.17 eV of predicting none, though the difference between two semiconductors under one metal did beat that. These compounds, the ordered alloys and interface energies are unchecked. So these values are this method's, and aren't known to be a real contact's.", "properties": {}}, "notes": ["every interface is clean and at 0 K; the search lets the outer 3 to 4 Å of each crystal mix, which for a reactive metal can take up most or all of the contact, as that may be only 11 Å thick", "the search is short and can miss the lowest arrangement, and the barriers have no image lowering or band bending", "the k-mesh is shifted to leave out the zone's centre, so states at a band's very edge aren't sampled; a negative barrier means that the Fermi level lies in the band, and its size is rough", "VASP supplied the band edges' small steps from the k-mesh to the true extrema, and the spin–orbit shift"], "caution": "Some of these results are doubtful; see the notes after them.", "electron_barrier_eV": 0.94, "hole_barrier_eV": 1.29, "hse06_band_gap_eV": 2.23, "interface_energy_J_per_m2": 0.2, "interface_energy_with_no_reservoir_J_per_m2": 1.28, "values_are": "means over the cells", "cells_without_a_result": 0, "barrier_standard_error_eV": 0.25, "barrier_standard_error_is": "from the difference between a cell's two interfaces", "chemical_potentials_against_the_elements_eV": {"Ga": -0.53, "P": -0.53, "Sc": -1.24, "Ir": -0.62}, "cells": [{"contact_face": "(111)", "contact_strains_percent": [4.7, 0.8], "area_angstrom2": 74.3, "formula": "Ga40Ir39P45Sc27", "electron_barrier_eV": 0.96, "hole_barrier_eV": 1.28, "interface_energy_J_per_m2": 0.21, "rough_electron_barriers_at_the_semiconductors_upper_and_lower_faces_from_the_field_in_its_middle_eV": [1.34, 0.57], "depth_of_the_deepest_atom_whose_bonding_differs_from_the_bulks_angstrom": 4.1, "k_mesh": [6, 2, 1], "largest_force_eV_per_angstrom": 0.058, "relaxation_settled": true, "thickest_mixed_layer_angstrom": 1.0, "contact_atoms": 66, "contact_atoms_over_3.6_angstrom_from_the_semiconductors": 45, "structure_from_the_learned_potential": {"lattice_angstrom": [[3.854, 3.854, 0.0], [-11.561, 7.707, 0.0], [-3.476, 4.194, 38.149]], "species": ["Ir", "Ir", "Ir", "Ir", "Ir", "Ir", "Ir", "Ir", "Ir", "Sc", "Sc", "Sc", "Ir", "Ir", "Ir", "Sc", "Sc", "Sc", "P", "P", "P", "P", "P", "Sc", "Sc", "Ga", "Ga", "Ga", "Ga", "Ga", "P", "P", "P", "P", "P", "Ga", "Ga", "Ga", "Ga", "Ga", "P", "P", "P", "P", "P", "Ga", "Ga", "Ga", "Ga", "Ga", "P", "P", "P", "P", "P", "Ga", "Ga", "Ga", "Ga", "Ga", "P", "P", "P", "P", "P", "Ga", "Ga", "Ga", "Ga", "Ga", "P", "P", "P", "P", "P", "Ga", "Ga", "Ga", "Ga", "Ga", "P", "P", "P", "P", "P", "Ga", "Ga", "Ga", "Ga", "Ga", "P", "P", "P", "P", "P", "Ga", "Ga", "Ga", "Ga", "Sc", "Ga", "P", "P", "P", "P", "P", "Sc", "Sc", "Sc", "Ir", "Ir", "Ir", "Sc", "Sc", "Sc", "Ir", "Ir", "Ir", "Ir", "Ir", "Ir", "Ir", "Ir", "Ir", "Sc", "Sc", "Sc", "Ir", "Ir", "Ir", "Sc", "Sc", "Sc", "Ir", "Ir", "Ir", "Ir", "Ir", "Ir", "Ir", "Ir", "Ir", "Sc", "Sc", "Sc", "Ir", "Ir", "Ir", "Sc", "Sc", "Sc"], "cartesian_positions_angstrom": [[-9.322, 6.889, -14.426], [-0.606, 2.687, -14.467], [-5.735, 3.971, -14.447], [1.484, 4.455, -14.368], [-3.287, 3.126, -14.26], [-7.179, 8.659, -14.456], [-4.534, 8.309, -14.357], [-3.698, 5.733, -14.313], [-9.704, 9.546, -14.247], [-6.314, 6.346, -13.149], [-1.249, 5.068, -13.053], [-7.875, 11.285, -12.848], [-5.877, 9.147, -12.229], [0.676, 3.152, -12.184], [-4.393, 4.361, -12.072], [-8.75, 8.22, -12.042], [-3.32, 7.337, -12.051], [-2.229, 2.085, -11.973], [-0.895, 6.325, -10.8], [0.323, 1.567, -10.579], [-7.899, 5.788, -10.507], [-7.444, 9.851, -10.385], [-4.237, 5.694, -10.197], [-5.997, 7.638, -10.169], [-0.05, 4.132, -9.878], [-9.426, 9.563, -9.032], [-1.749, 1.838, -9.152], [-2.286, 5.828, -8.913], [-5.721, 9.922, -8.741], [-6.044, 5.465, -8.729], [1.954, 3.837, -7.643], [-1.844, 3.8, -7.645], [-5.819, 7.712, -7.497], [-2.002, 7.547, -7.353], [-9.59, 7.863, -7.387], [-7.732, 11.568, -6.129], [-3.931, 7.702, -6.066], [-7.676, 7.718, -6.068], [0.031, 3.858, -6.161], [-3.796, 3.839, -6.152], [0.0, 1.927, -4.769], [-7.708, 5.781, -4.769], [-7.708, 9.634, -4.769], [0.0, 5.781, -4.769], [-3.854, 5.781, -4.769], [-5.781, 9.634, -3.406], [-1.927, 5.781, -3.406], [-5.781, 5.781, -3.406], [1.927, 1.927, -3.406], [-1.927, 1.927, -3.406], [-9.634, 7.708, -2.044], [-1.927, 7.708, -2.044], [-5.781, 7.708, -2.044], [1.927, 3.854, -2.044], [-1.927, 3.854, -2.044], [-3.854, 7.708, -0.681], [0.0, 3.854, -0.681], [-3.854, 3.854, -0.681], [-7.708, 7.708, -0.681], [3.854, 3.854, -0.681], [-7.708, 5.781, 0.681], [0.0, 5.781, 0.681], [-3.854, 5.781, 0.681], [-7.708, 9.634, 0.681], [0.0, 1.927, 0.681], [-1.927, 5.781, 2.044], [-9.634, 9.634, 2.044], [-1.927, 1.927, 2.044], [-5.781, 5.781, 2.044], [-5.781, 9.634, 2.044], [-1.927, 7.708, 3.406], [1.927, 3.854, 3.406], [-1.927, 3.854, 3.406], [-5.781, 7.708, 3.406], [-9.634, 7.708, 3.406], [0.0, 3.854, 4.769], [-7.708, 7.708, 4.769], [3.854, 3.854, 4.769], [-3.854, 3.854, 4.769], [-3.854, 7.708, 4.769], [-0.013, 5.793, 6.122], [-7.677, 9.617, 6.105], [-0.036, 1.93, 6.085], [-3.865, 5.789, 6.153], [-7.686, 5.769, 6.196], [-9.647, 9.573, 7.355], [-1.94, 1.987, 7.459], [-1.928, 5.829, 7.495], [-5.798, 9.525, 7.552], [-5.739, 5.831, 7.619], [1.865, 3.811, 8.686], [-9.629, 7.689, 8.726], [-1.883, 3.899, 8.856], [-5.736, 3.85, 8.93], [-5.74, 7.712, 9.104], [-7.797, 11.515, 9.944], [0.063, 3.816, 10.17], [-3.786, 4.006, 10.234], [-3.689, 8.047, 10.429], [-9.223, 8.308, 11.123], [-6.822, 6.698, 11.157], [0.013, 1.846, 11.542], [0.496, 5.738, 11.621], [-4.554, 5.953, 11.645], [-1.685, 5.577, 11.962], [-7.392, 10.183, 11.948], [-4.997, 9.249, 13.031], [1.741, 3.163, 13.144], [-3.569, 4.087, 13.206], [-7.685, 8.102, 13.152], [-1.616, 1.983, 13.22], [-3.028, 7.082, 13.107], [-10.817, 7.883, 14.076], [-5.809, 6.212, 14.049], [-0.643, 5.064, 14.255], [-8.926, 9.521, 15.294], [-8.504, 6.916, 15.361], [0.043, 2.639, 15.398], [-3.888, 8.197, 15.359], [-5.204, 3.724, 15.359], [-2.552, 3.062, 15.532], [-3.204, 5.683, 15.506], [2.158, 4.456, 15.554], [-6.486, 8.728, 15.574], [-10.933, 7.446, 17.1], [-5.789, 6.281, 17.119], [-0.62, 4.979, 17.195], [-4.778, 9.344, 17.495], [-3.818, 4.175, 17.517], [1.608, 2.827, 17.488], [-7.987, 8.348, 18.025], [-2.818, 7.11, 18.018], [-1.48, 1.959, 18.058], [-5.266, 7.655, 19.505], [-0.05, 6.386, 19.611], [1.064, 1.204, 19.491], [-6.154, 10.108, 19.57], [-4.853, 4.976, 19.738], [0.276, 3.713, 19.595], [-7.312, 5.843, 19.677], [-2.189, 4.622, 19.536], [2.925, 3.232, 19.718], [-7.85, 8.408, 21.188], [-2.741, 7.047, 21.156], [-1.551, 1.829, 21.155], [-5.707, 6.454, 21.722], [-0.755, 4.939, 21.693], [-10.742, 7.548, 21.698], [-4.818, 9.296, 22.072], [-3.621, 4.056, 22.174], [1.415, 2.761, 22.03]]}, "structure_relaxed_in_r2scan": {"lattice_angstrom": [[3.854, 3.854, 0.0], [-11.561, 7.707, 0.0], [-3.495, 4.147, 38.149]], "species": ["Ir", "Ir", "Ir", "Ir", "Ir", "Ir", "Ir", "Ir", "Ir", "Sc", "Sc", "Sc", "Ir", "Ir", "Ir", "Sc", "Sc", "Sc", "P", "P", "P", "P", "P", "Sc", "Sc", "Ga", "Ga", "Ga", "Ga", "Ga", "P", "P", "P", "P", "P", "Ga", "Ga", "Ga", "Ga", "Ga", "P", "P", "P", "P", "P", "Ga", "Ga", "Ga", "Ga", "Ga", "P", "P", "P", "P", "P", "Ga", "Ga", "Ga", "Ga", "Ga", "P", "P", "P", "P", "P", "Ga", "Ga", "Ga", "Ga", "Ga", "P", "P", "P", "P", "P", "Ga", "Ga", "Ga", "Ga", "Ga", "P", "P", "P", "P", "P", "Ga", "Ga", "Ga", "Ga", "Ga", "P", "P", "P", "P", "P", "Ga", "Ga", "Ga", "Ga", "Sc", "Ga", "P", "P", "P", "P", "P", "Sc", "Sc", "Sc", "Ir", "Ir", "Ir", "Sc", "Sc", "Sc", "Ir", "Ir", "Ir", "Ir", "Ir", "Ir", "Ir", "Ir", "Ir", "Sc", "Sc", "Sc", "Ir", "Ir", "Ir", "Sc", "Sc", "Sc", "Ir", "Ir", "Ir", "Ir", "Ir", "Ir", "Ir", "Ir", "Ir", "Sc", "Sc", "Sc", "Ir", "Ir", "Ir", "Sc", "Sc", "Sc"], "cartesian_positions_angstrom": [[-9.271, 6.96, -14.356], [-0.664, 2.677, -14.492], [-5.791, 4.008, -14.477], [1.368, 4.501, -14.382], [-3.345, 3.184, -14.276], [-7.211, 8.784, -14.51], [-4.562, 8.37, -14.336], [-3.76, 5.803, -14.349], [-9.744, 9.611, -14.306], [-6.423, 6.404, -13.157], [-1.354, 5.08, -13.083], [-7.932, 11.344, -12.856], [-5.966, 9.198, -12.238], [0.605, 3.136, -12.225], [-4.432, 4.476, -12.1], [-8.825, 8.303, -12.006], [-3.372, 7.364, -12.027], [-2.303, 2.124, -11.993], [-0.962, 6.36, -10.876], [0.289, 1.569, -10.588], [-7.947, 5.826, -10.489], [-7.457, 9.888, -10.383], [-4.246, 5.737, -10.177], [-6.026, 7.668, -10.187], [-0.052, 4.17, -9.911], [-9.459, 9.554, -9.055], [-1.77, 1.862, -9.148], [-2.286, 5.851, -8.94], [-5.741, 9.896, -8.714], [-6.062, 5.515, -8.72], [1.962, 3.836, -7.646], [-1.849, 3.819, -7.651], [-5.82, 7.726, -7.472], [-1.998, 7.567, -7.371], [-9.601, 7.867, -7.388], [-7.737, 11.567, -6.138], [-3.921, 7.699, -6.078], [-7.687, 7.722, -6.075], [0.036, 3.858, -6.185], [-3.799, 3.836, -6.17], [0.0, 1.927, -4.769], [-7.708, 5.781, -4.769], [-7.708, 9.634, -4.769], [0.0, 5.781, -4.769], [-3.854, 5.781, -4.769], [-5.781, 9.634, -3.406], [-1.927, 5.781, -3.406], [-5.781, 5.781, -3.406], [1.927, 1.927, -3.406], [-1.927, 1.927, -3.406], [-9.634, 7.708, -2.044], [-1.927, 7.708, -2.044], [-5.781, 7.708, -2.044], [1.927, 3.854, -2.044], [-1.927, 3.854, -2.044], [-3.854, 7.708, -0.681], [0.0, 3.854, -0.681], [-3.854, 3.854, -0.681], [-7.708, 7.708, -0.681], [3.854, 3.854, -0.681], [-7.708, 5.781, 0.681], [0.0, 5.781, 0.681], [-3.854, 5.781, 0.681], [-7.708, 9.634, 0.681], [0.0, 1.927, 0.681], [-1.927, 5.781, 2.044], [-9.634, 9.634, 2.044], [-1.927, 1.927, 2.044], [-5.781, 5.781, 2.044], [-5.781, 9.634, 2.044], [-1.927, 7.708, 3.406], [1.927, 3.854, 3.406], [-1.927, 3.854, 3.406], [-5.781, 7.708, 3.406], [-9.634, 7.708, 3.406], [0.0, 3.854, 4.769], [-7.708, 7.708, 4.769], [3.854, 3.854, 4.769], [-3.854, 3.854, 4.769], [-3.854, 7.708, 4.769], [-0.011, 5.793, 6.115], [-7.675, 9.621, 6.1], [-0.026, 1.93, 6.08], [-3.868, 5.787, 6.154], [-7.69, 5.77, 6.186], [-9.64, 9.574, 7.362], [-1.936, 1.978, 7.45], [-1.924, 5.833, 7.498], [-5.798, 9.512, 7.552], [-5.746, 5.827, 7.63], [1.869, 3.813, 8.687], [-9.622, 7.684, 8.71], [-1.88, 3.89, 8.838], [-5.73, 3.841, 8.942], [-5.733, 7.711, 9.107], [-7.791, 11.558, 9.939], [0.063, 3.833, 10.166], [-3.759, 3.993, 10.242], [-3.689, 8.022, 10.469], [-9.213, 8.375, 11.091], [-6.857, 6.681, 11.154], [-0.005, 1.859, 11.538], [0.469, 5.745, 11.594], [-4.624, 5.932, 11.643], [-1.73, 5.544, 11.959], [-7.432, 10.228, 11.947], [-5.025, 9.263, 13.029], [1.72, 3.197, 13.127], [-3.622, 4.095, 13.193], [-7.702, 8.115, 13.124], [-1.65, 1.999, 13.204], [-3.095, 7.05, 13.084], [-10.827, 7.93, 14.056], [-5.826, 6.23, 14.03], [-0.697, 5.083, 14.242], [-8.913, 9.566, 15.288], [-8.5, 6.927, 15.361], [0.032, 2.653, 15.342], [-3.904, 8.255, 15.314], [-5.238, 3.736, 15.364], [-2.56, 3.112, 15.512], [-3.279, 5.697, 15.54], [2.112, 4.488, 15.566], [-6.51, 8.748, 15.529], [-10.962, 7.511, 17.083], [-5.838, 6.274, 17.108], [-0.675, 5.002, 17.199], [-4.894, 9.366, 17.483], [-3.871, 4.086, 17.519], [1.494, 2.77, 17.453], [-7.99, 8.369, 18.016], [-2.88, 7.117, 17.994], [-1.517, 1.995, 18.036], [-5.311, 7.694, 19.542], [-0.102, 6.426, 19.669], [1.104, 1.267, 19.539], [-6.131, 10.184, 19.587], [-4.853, 5.044, 19.68], [0.323, 3.799, 19.569], [-7.333, 5.812, 19.63], [-2.205, 4.618, 19.518], [2.939, 3.313, 19.603], [-7.891, 8.422, 21.178], [-2.781, 7.067, 21.147], [-1.576, 1.889, 21.175], [-5.828, 6.402, 21.705], [-0.83, 4.869, 21.683], [-10.893, 7.552, 21.68], [-4.912, 9.285, 22.059], [-3.662, 4.101, 22.153], [1.414, 2.794, 21.999]]}}, {"contact_face": "(311)", "contact_strains_percent": [4.7, -5.3], "area_angstrom2": 44.6, "formula": "Ga23Ir23P27Sc14", "electron_barrier_eV": 0.97, "hole_barrier_eV": 1.26, "interface_energy_J_per_m2": 0.18, "rough_electron_barriers_at_the_semiconductors_upper_and_lower_faces_from_the_field_in_its_middle_eV": [1.61, 0.33], "depth_of_the_deepest_atom_whose_bonding_differs_from_the_bulks_angstrom": 4.1, "k_mesh": [6, 4, 1], "largest_force_eV_per_angstrom": 0.08, "relaxation_settled": true, "thickest_mixed_layer_angstrom": 1.6, "contact_atoms": 37, "contact_atoms_over_3.6_angstrom_from_the_semiconductors": 21, "structure_from_the_learned_potential": {"lattice_angstrom": [[3.854, 3.854, 0.0], [-7.707, 3.854, 0.0], [4.234, -0.72, 36.17]], "species": ["Sc", "Ir", "Ir", "Ir", "Sc", "Ir", "Sc", "Ir", "Ir", "Sc", "Ir", "P", "P", "P", "Sc", "Ga", "Ga", "Ga", "P", "P", "P", "Ga", "Ga", "Ga", "P", "P", "P", "Ga", "Ga", "Ga", "P", "P", "P", "Ga", "Ga", "Ga", "P", "P", "P", "Ga", "Ga", "Ga", "P", "P", "P", "Ga", "Ga", "Ga", "P", "P", "P", "Ga", "Ga", "Ga", "P", "P", "P", "Ga", "Ga", "Sc", "P", "P", "P", "Ir", "Sc", "Ir", "Ir", "Sc", "Ir", "Sc", "Ir", "Ir", "Ir", "Sc", "Ir", "Sc", "Ir", "Ir", "Ir", "Sc", "Ir", "Sc", "Ir", "Ir", "Ir", "Sc", "Ir"], "cartesian_positions_angstrom": [[-2.857, 3.915, -14.443], [0.064, 3.191, -14.163], [-2.013, 6.673, -14.051], [-1.848, 1.185, -13.916], [-4.846, 6.138, -13.856], [-0.346, 5.266, -12.705], [0.474, 0.825, -12.4], [-4.48, 3.909, -11.958], [1.361, 3.488, -11.757], [-1.745, 3.067, -11.819], [-2.642, 6.002, -11.482], [-4.836, 5.871, -10.978], [-3.86, 2.08, -10.509], [0.075, 2.24, -10.137], [-3.822, 7.55, -9.387], [-1.862, 5.546, -9.131], [-2.016, 2.015, -8.964], [-5.751, 5.712, -8.716], [1.943, 3.911, -7.501], [-5.775, 3.69, -7.517], [-1.944, 3.848, -7.508], [-3.832, 3.855, -6.116], [0.019, 0.0, -6.084], [-0.032, 3.854, -6.12], [-3.854, 5.781, -4.769], [0.0, 1.927, -4.769], [-3.854, 1.927, -4.769], [-1.927, 1.927, -3.406], [-1.927, 5.781, -3.406], [1.927, 1.927, -3.406], [-1.927, 3.854, -2.044], [-5.781, 3.854, -2.044], [1.927, 3.854, -2.044], [0.0, 0.0, -0.681], [0.0, 3.854, -0.681], [-3.854, 3.854, -0.681], [0.0, 1.927, 0.681], [-3.854, 1.927, 0.681], [-3.854, 5.781, 0.681], [-1.927, 5.781, 2.044], [1.927, 1.927, 2.044], [-1.927, 1.927, 2.044], [-5.781, 3.854, 3.406], [1.927, 3.854, 3.406], [-1.927, 3.854, 3.406], [0.0, 3.854, 4.769], [-3.854, 3.854, 4.769], [0.0, 0.0, 4.769], [-3.819, 1.915, 6.135], [-3.87, 5.785, 6.119], [-0.022, 1.931, 6.127], [-1.914, 5.811, 7.442], [1.897, 1.98, 7.486], [-1.91, 1.849, 7.56], [-5.854, 3.891, 8.772], [-1.908, 3.87, 8.819], [2.014, 3.794, 8.995], [-3.901, 3.903, 10.013], [-0.012, 3.888, 10.198], [-3.637, 7.356, 10.756], [-0.398, 5.909, 11.452], [-0.317, 1.962, 11.716], [-4.166, 5.021, 12.178], [-6.296, 5.038, 13.086], [0.672, 4.14, 13.066], [-3.031, 3.284, 13.187], [-4.448, 6.994, 13.35], [-1.793, 6.174, 13.651], [-0.977, 1.868, 13.943], [-4.152, 4.782, 15.231], [-1.469, 3.981, 15.335], [-7.178, 4.151, 15.452], [-3.174, 1.872, 15.453], [1.416, 3.049, 15.808], [-1.553, 6.421, 16.494], [-1.038, 1.672, 17.312], [-5.997, 4.697, 17.761], [-0.334, 4.492, 17.615], [-3.953, 6.517, 17.582], [-3.164, 3.802, 18.001], [1.622, 3.341, 18.733], [-1.745, 6.266, 19.519], [-2.908, 1.632, 19.862], [-4.813, 5.371, 19.941], [-0.788, 3.385, 19.904], [0.018, 0.715, 20.2], [-2.957, 4.021, 21.005]]}, "structure_relaxed_in_r2scan": {"lattice_angstrom": [[3.854, 3.854, 0.0], [-7.707, 3.854, 0.0], [4.185, -0.741, 36.217]], "species": ["Sc", "Ir", "Ir", "Ir", "Sc", "Ir", "Sc", "Ir", "Ir", "Sc", "Ir", "P", "P", "P", "Sc", "Ga", "Ga", "Ga", "P", "P", "P", "Ga", "Ga", "Ga", "P", "P", "P", "Ga", "Ga", "Ga", "P", "P", "P", "Ga", "Ga", "Ga", "P", "P", "P", "Ga", "Ga", "Ga", "P", "P", "P", "Ga", "Ga", "Ga", "P", "P", "P", "Ga", "Ga", "Ga", "P", "P", "P", "Ga", "Ga", "Sc", "P", "P", "P", "Ir", "Sc", "Ir", "Ir", "Sc", "Ir", "Sc", "Ir", "Ir", "Ir", "Sc", "Ir", "Sc", "Ir", "Ir", "Ir", "Sc", "Ir", "Sc", "Ir", "Ir", "Ir", "Sc", "Ir"], "cartesian_positions_angstrom": [[-2.822, 3.96, -14.48], [0.099, 3.244, -14.222], [-1.942, 6.69, -14.109], [-1.83, 1.244, -13.975], [-4.795, 6.176, -13.877], [-0.32, 5.254, -12.708], [0.546, 0.844, -12.405], [-4.399, 3.965, -12.021], [1.407, 3.495, -11.794], [-1.75, 3.087, -11.836], [-2.56, 6.082, -11.426], [-4.756, 5.916, -11.016], [-3.936, 2.167, -10.518], [0.092, 2.288, -10.162], [-3.854, 7.617, -9.369], [-1.892, 5.622, -9.05], [-2.061, 1.988, -9.012], [-5.707, 5.707, -8.756], [1.926, 3.899, -7.49], [-5.782, 3.718, -7.486], [-1.97, 3.83, -7.537], [-3.834, 3.853, -6.116], [-0.007, 0.003, -6.091], [-0.055, 3.846, -6.142], [-3.854, 5.781, -4.769], [0.0, 1.927, -4.769], [-3.854, 1.927, -4.769], [-1.927, 1.927, -3.406], [-1.927, 5.781, -3.406], [1.927, 1.927, -3.406], [-1.927, 3.854, -2.044], [-5.781, 3.854, -2.044], [1.927, 3.854, -2.044], [0.0, 0.0, -0.681], [0.0, 3.854, -0.681], [-3.854, 3.854, -0.681], [0.0, 1.927, 0.681], [-3.854, 1.927, 0.681], [-3.854, 5.781, 0.681], [-1.927, 5.781, 2.044], [1.927, 1.927, 2.044], [-1.927, 1.927, 2.044], [-5.781, 3.854, 3.406], [1.927, 3.854, 3.406], [-1.927, 3.854, 3.406], [0.0, 3.854, 4.769], [-3.854, 3.854, 4.769], [0.0, 0.0, 4.769], [-3.815, 1.914, 6.13], [-3.868, 5.784, 6.113], [-0.023, 1.931, 6.123], [-1.912, 5.792, 7.436], [1.897, 1.99, 7.481], [-1.91, 1.848, 7.566], [-5.855, 3.885, 8.735], [-1.908, 3.864, 8.82], [2.027, 3.793, 9.0], [-3.919, 3.903, 10.005], [-0.006, 3.879, 10.196], [-3.6, 7.358, 10.759], [-0.404, 5.909, 11.447], [-0.314, 1.943, 11.717], [-4.148, 5.019, 12.163], [-6.268, 5.034, 13.062], [0.66, 4.113, 13.061], [-3.061, 3.283, 13.21], [-4.431, 7.002, 13.334], [-1.769, 6.207, 13.654], [-0.985, 1.856, 13.963], [-4.121, 4.799, 15.228], [-1.395, 4.009, 15.319], [-7.159, 4.166, 15.45], [-3.112, 1.943, 15.529], [1.452, 3.081, 15.795], [-1.537, 6.438, 16.449], [-1.026, 1.684, 17.321], [-5.945, 4.706, 17.728], [-0.375, 4.486, 17.627], [-3.951, 6.565, 17.584], [-3.173, 3.789, 18.044], [1.582, 3.324, 18.697], [-1.774, 6.25, 19.493], [-2.869, 1.627, 19.854], [-4.829, 5.402, 19.949], [-0.817, 3.448, 19.945], [0.012, 0.717, 20.213], [-2.997, 4.018, 21.062]]}}, {"contact_face": "(100)", "contact_strains_percent": [4.7, 4.7], "area_angstrom2": 59.4, "formula": "Ga32Ir29P36Sc19", "electron_barrier_eV": 0.9, "hole_barrier_eV": 1.33, "interface_energy_J_per_m2": 0.21, "k_mesh": [4, 4, 1], "largest_force_eV_per_angstrom": 0.075, "relaxation_settled": true, "thickest_mixed_layer_angstrom": 0.7, "contact_atoms": 48, "contact_atoms_over_3.6_angstrom_from_the_semiconductors": 28, "structure_from_the_learned_potential": {"lattice_angstrom": [[7.707, 0.0, 0.0], [0.0, 7.707, 0.0], [-2.763, 0.962, 36.753]], "species": ["Ir", "Ir", "Ir", "Ir", "Sc", "Sc", "Ir", "Ir", "Ir", "Ir", "Sc", "Sc", "P", "P", "Sc", "Sc", "P", "P", "Ga", "Ga", "Ga", "Ga", "P", "P", "P", "P", "Ga", "Ga", "Ga", "Ga", "P", "P", "P", "P", "Ga", "Ga", "Ga", "Ga", "P", "P", "P", "P", "Ga", "Ga", "Ga", "Ga", "P", "P", "P", "P", "Ga", "Ga", "Ga", "Ga", "P", "P", "P", "P", "Ga", "Ga", "Ga", "Ga", "P", "P", "P", "P", "Ga", "Ga", "Ga", "Ga", "P", "P", "P", "P", "Ga", "Ga", "Ga", "Ga", "P", "Sc", "P", "Ir", "P", "P", "Sc", "Sc", "Ir", "Ir", "Ir", "Ir", "Sc", "Sc", "Ir", "Ir", "Ir", "Ir", "Sc", "Sc", "Ir", "Ir", "Ir", "Ir", "Sc", "Sc", "Ir", "Ir", "Ir", "Ir", "Sc", "Sc", "Ir", "Ir", "Ir", "Ir", "Sc", "Sc"], "cartesian_positions_angstrom": [[0.876, 3.634, -14.342], [4.726, 7.49, -14.335], [6.74, 1.702, -14.102], [2.89, 5.55, -14.104], [4.051, 2.687, -13.564], [0.203, 6.54, -13.561], [1.261, 1.615, -12.598], [5.114, 5.466, -12.596], [3.16, 7.334, -12.114], [7.019, 3.486, -12.116], [5.786, 0.592, -11.806], [1.935, 4.445, -11.806], [3.142, 1.825, -11.119], [6.994, 5.681, -11.117], [4.973, 3.653, -10.433], [1.118, 7.506, -10.429], [7.538, 2.09, -10.339], [3.68, 5.941, -10.334], [1.937, 2.09, -8.965], [5.789, 5.943, -8.964], [5.685, 1.734, -8.793], [1.828, 5.589, -8.79], [1.913, 0.029, -7.599], [5.768, 3.881, -7.6], [1.981, 3.793, -7.39], [5.836, 7.648, -7.391], [3.936, 3.861, -6.094], [3.827, -0.006, -6.138], [-0.027, 3.847, -6.137], [0.082, 0.008, -6.093], [3.854, 5.781, -4.769], [3.854, 1.927, -4.769], [0.0, 5.781, -4.769], [0.0, 1.927, -4.769], [5.781, 1.927, -3.406], [5.781, 5.781, -3.406], [1.927, 1.927, -3.406], [1.927, 5.781, -3.406], [5.781, 3.854, -2.044], [5.781, 0.0, -2.044], [1.927, 3.854, -2.044], [1.927, 0.0, -2.044], [0.0, 0.0, -0.681], [0.0, 3.854, -0.681], [3.854, 0.0, -0.681], [3.854, 3.854, -0.681], [0.0, 1.927, 0.681], [0.0, 5.781, 0.681], [3.854, 1.927, 0.681], [3.854, 5.781, 0.681], [1.927, 5.781, 2.044], [1.927, 1.927, 2.044], [5.781, 5.781, 2.044], [5.781, 1.927, 2.044], [1.927, 0.0, 3.406], [1.927, 3.854, 3.406], [5.781, 0.0, 3.406], [5.781, 3.854, 3.406], [3.854, 3.854, 4.769], [3.854, 0.0, 4.769], [7.708, 3.854, 4.769], [7.708, 0.0, 4.769], [3.823, 5.785, 6.145], [3.824, 1.926, 6.142], [7.724, 5.788, 6.133], [7.739, 1.914, 6.143], [5.776, 1.811, 7.42], [5.78, 5.779, 7.436], [1.911, 5.849, 7.544], [1.934, 1.928, 7.566], [5.926, 3.773, 8.694], [5.662, 7.649, 8.856], [2.035, 3.918, 8.94], [1.804, 0.044, 8.992], [4.197, 3.776, 10.162], [7.671, 3.873, 10.207], [3.782, 7.687, 10.307], [7.483, 0.086, 10.317], [7.571, 5.836, 11.648], [2.197, 4.582, 11.725], [3.989, 1.897, 11.733], [6.28, 1.223, 12.266], [0.321, 2.647, 12.325], [3.983, 6.356, 12.379], [5.294, 3.826, 13.092], [1.286, 7.588, 13.108], [2.418, 2.483, 13.347], [6.176, 6.406, 13.424], [0.396, 4.436, 13.871], [4.2, 0.508, 13.915], [7.042, 1.684, 14.839], [3.155, 5.535, 14.849], [4.087, 2.787, 15.435], [0.25, 6.645, 15.438], [2.196, 0.952, 15.603], [6.043, 4.816, 15.593], [5.085, 7.464, 16.436], [1.245, 3.614, 16.399], [6.076, 2.697, 17.163], [2.22, 6.55, 17.183], [0.271, 0.681, 17.381], [4.143, 4.557, 17.365], [7.034, 5.574, 18.154], [3.168, 1.741, 18.15], [5.95, 0.914, 19.053], [2.114, 4.744, 19.048], [0.233, 2.758, 18.995], [4.085, 6.612, 19.01], [1.198, 7.479, 19.895], [5.047, 3.628, 19.89], [2.267, 2.668, 20.658], [6.129, 6.53, 20.653], [4.109, 0.718, 20.878], [0.256, 4.575, 20.865], [3.198, 5.582, 21.651], [7.049, 1.733, 21.645]]}, "structure_relaxed_in_r2scan": {"lattice_angstrom": [[7.707, 0.0, 0.0], [0.0, 7.707, 0.0], [-2.725, 0.904, 36.747]], "species": ["Ir", "Ir", "Ir", "Ir", "Sc", "Sc", "Ir", "Ir", "Ir", "Ir", "Sc", "Sc", "P", "P", "Sc", "Sc", "P", "P", "Ga", "Ga", "Ga", "Ga", "P", "P", "P", "P", "Ga", "Ga", "Ga", "Ga", "P", "P", "P", "P", "Ga", "Ga", "Ga", "Ga", "P", "P", "P", "P", "Ga", "Ga", "Ga", "Ga", "P", "P", "P", "P", "Ga", "Ga", "Ga", "Ga", "P", "P", "P", "P", "Ga", "Ga", "Ga", "Ga", "P", "P", "P", "P", "Ga", "Ga", "Ga", "Ga", "P", "P", "P", "P", "Ga", "Ga", "Ga", "Ga", "P", "Sc", "P", "Ir", "P", "P", "Sc", "Sc", "Ir", "Ir", "Ir", "Ir", "Sc", "Sc", "Ir", "Ir", "Ir", "Ir", "Sc", "Sc", "Ir", "Ir", "Ir", "Ir", "Sc", "Sc", "Ir", "Ir", "Ir", "Ir", "Sc", "Sc", "Ir", "Ir", "Ir", "Ir", "Sc", "Sc"], "cartesian_positions_angstrom": [[0.783, 3.708, -14.39], [4.646, 7.556, -14.376], [6.709, 1.729, -14.115], [2.851, 5.596, -14.126], [4.054, 2.752, -13.528], [0.193, 6.609, -13.538], [1.287, 1.662, -12.661], [5.127, 5.502, -12.655], [3.189, 7.352, -12.11], [7.045, 3.501, -12.114], [5.782, 0.667, -11.782], [1.933, 4.523, -11.788], [3.118, 1.839, -11.149], [6.968, 5.695, -11.154], [4.966, 3.698, -10.452], [1.112, 7.558, -10.455], [7.514, 2.114, -10.302], [3.66, 5.963, -10.302], [1.919, 2.084, -8.967], [5.774, 5.939, -8.969], [5.577, 1.734, -8.826], [1.719, 5.588, -8.83], [1.922, 0.014, -7.601], [5.776, 3.869, -7.6], [1.976, 3.808, -7.411], [5.83, 7.66, -7.41], [3.934, 3.862, -6.121], [3.827, -0.012, -6.158], [-0.026, 3.842, -6.158], [0.08, 0.008, -6.121], [3.854, 5.781, -4.769], [3.854, 1.927, -4.769], [0.0, 5.781, -4.769], [0.0, 1.927, -4.769], [5.781, 1.927, -3.406], [5.781, 5.781, -3.406], [1.927, 1.927, -3.406], [1.927, 5.781, -3.406], [5.781, 3.854, -2.044], [5.781, 0.0, -2.044], [1.927, 3.854, -2.044], [1.927, 0.0, -2.044], [0.0, 0.0, -0.681], [0.0, 3.854, -0.681], [3.854, 0.0, -0.681], [3.854, 3.854, -0.681], [0.0, 1.927, 0.681], [0.0, 5.781, 0.681], [3.854, 1.927, 0.681], [3.854, 5.781, 0.681], [1.927, 5.781, 2.044], [1.927, 1.927, 2.044], [5.781, 5.781, 2.044], [5.781, 1.927, 2.044], [1.927, 0.0, 3.406], [1.927, 3.854, 3.406], [5.781, 0.0, 3.406], [5.781, 3.854, 3.406], [3.854, 3.854, 4.769], [3.854, 0.0, 4.769], [7.708, 3.854, 4.769], [7.708, 0.0, 4.769], [3.844, 5.786, 6.144], [3.837, 1.92, 6.14], [7.743, 5.785, 6.134], [7.748, 1.909, 6.138], [5.791, 1.805, 7.439], [5.806, 5.771, 7.457], [1.934, 5.826, 7.563], [1.946, 1.926, 7.577], [5.949, 3.766, 8.702], [5.686, 7.641, 8.878], [2.099, 3.893, 8.932], [1.815, 0.034, 8.996], [4.26, 3.908, 10.225], [7.717, 3.848, 10.191], [3.786, 7.693, 10.326], [7.511, 0.088, 10.36], [7.555, 5.805, 11.674], [2.183, 4.59, 11.707], [3.993, 1.876, 11.769], [6.327, 1.303, 12.24], [0.353, 2.711, 12.34], [3.979, 6.4, 12.406], [5.225, 3.896, 13.036], [1.219, 7.608, 13.119], [2.423, 2.514, 13.352], [6.142, 6.468, 13.407], [0.371, 4.48, 13.865], [4.181, 0.544, 13.921], [6.903, 1.71, 14.827], [3.088, 5.549, 14.818], [4.096, 2.821, 15.433], [0.186, 6.713, 15.457], [2.179, 0.978, 15.616], [6.008, 4.871, 15.594], [5.006, 7.444, 16.405], [1.192, 3.591, 16.346], [6.046, 2.802, 17.202], [2.166, 6.622, 17.214], [0.218, 0.733, 17.378], [4.061, 4.586, 17.347], [7.039, 5.6, 18.147], [3.154, 1.786, 18.142], [5.853, 0.871, 18.964], [2.03, 4.687, 18.969], [0.211, 2.758, 19.003], [4.056, 6.605, 19.006], [1.175, 7.489, 19.88], [5.019, 3.643, 19.874], [2.274, 2.711, 20.667], [6.136, 6.574, 20.646], [4.091, 0.71, 20.88], [0.24, 4.57, 20.889], [3.201, 5.623, 21.633], [7.066, 1.776, 21.633]]}}], "notes_on_the_results": {"notes": ["in cells 1, 2 and 3 the two interfaces together are rich in the semiconductor's anions, as the search could choose among a face's endings and add atoms; a real contact with fewer to draw on could have another barrier", "in 1 of its 3 cells the two crystals have mixed, so the interface isn't abrupt: the barrier there is that of the mixed layer found, and not of the contact's own crystal and face, and the interface energy includes the heat of that reaction, as far as this thin cell and short search let it go", "the search could add or remove atoms at the chemical potentials given, as if from a reservoir, and the interface energy includes what that gained; had the two crystals been their only source, with pure elements left over, the same cells would give 1.28 J/m², or less if those elements reacted in turn"]}, "run_times": ["structure search with the learned potential PET-MAD, 3 runs (87 to 151 atoms): 529 to 1,328 s each on 16 vCPUs (AMD EPYC).", "r²SCAN relaxation in our DFT code, 3 runs (87 to 151 atoms): 167 to 589 s each on 16 vCPUs (AMD EPYC).", "r²SCAN single point in our DFT code (151 atoms): 620 s on 16 vCPUs (AMD EPYC).", "r²SCAN single point in our DFT code, 2 runs (87 to 116 atoms): 158 to 216 s each on 16 vCPUs (AMD EPYC, Intel Xeon)."]}